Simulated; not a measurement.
{"material": "amorphous Al₄₀Si₄₀Ca₂₀ oxynitride with 28% N", "nominal_atomic_percent": {"Al": 16.64, "Ca": 8.32, "N": 16.35, "O": 42.04, "Si": 16.64}, "how_its_cells_were_made": "The learned potential PET-MAD-S 1.6 cooled 6 melts of about 101 atoms (starting temperature 3600 to 4100 K) at 80 to 90 K/ps, with its pressure corrected to DFT's, to 45% of their starting temperature, and then to 300 K in a few ps. VASP, in r²SCAN+rVV10 without spin, then relaxed each glass's atoms and volume at 0 K. Springs kept the hot anions from pairing. So fast a quench leaves more disorder than a real glass has, and the composition may really crystallise or unmix.", "cell": "Number 4 of 6. One cell's values scatter about the glass's.", "atoms_in_the_cell": {"Al": 17, "Ca": 9, "N": 17, "O": 43, "Si": 17}, "structure": {"method": "A learned potential's quench, last relaxed in r²SCAN+rVV10 by our DFT code.", "cubic_cell_side_angstrom": 10.842, "positions_angstrom": {"Al": [[5.99, 1.44, 2.57], [5.3, 7.63, 2.47], [4.9, 5.74, 4.82], [1.81, 8.32, 7.77], [0.36, 2.81, 2.42], [0.14, 5.77, 1.77], [7.16, 9.99, 3.23], [4.24, 3.83, 7.41], [9.38, 6.51, 4.99], [3.34, 8.48, 0.24], [2.27, 4.96, 10.21], [0.31, 3.84, 5.3], [5.79, 4.34, 2.55], [5.77, 8.79, 6.16], [7.53, 0.63, 5.81], [3.21, 1.19, 9.43], [3.98, 6.66, 9.21]], "Ca": [[8.36, 4.25, 0.65], [3.2, 2.48, 4.2], [7.02, 6.49, 7.69], [1.49, 8.52, 2.88], [10.66, 10.76, 7.93], [9.43, 8.11, 10.09], [9.01, 0.62, 1.17], [9.2, 3.16, 7.4], [8.47, 3.43, 3.92]], "N": [[3.09, 6.61, 0.0], [4.82, 2.39, 6.1], [4.58, 5.9, 2.89], [9.38, 10.71, 5.71], [1.45, 3.41, 9.64], [6.1, 4.34, 4.46], [2.95, 9.33, 4.39], [6.65, 10.8, 1.61], [1.21, 4.17, 6.84], [4.72, 9.57, 10.51], [4.24, 0.19, 8.25], [6.08, 8.94, 7.99], [8.92, 7.46, 6.41], [3.25, 5.19, 8.42], [3.09, 2.38, 7.94], [3.42, 8.28, 8.58], [6.46, 7.98, 1.04]], "O": [[4.5, 0.64, 3.35], [1.71, 0.27, 9.62], [0.82, 0.03, 4.36], [3.56, 5.03, 5.87], [7.29, 0.62, 7.63], [10.24, 2.3, 5.41], [7.32, 9.48, 5.56], [1.21, 3.49, 3.88], [5.49, 7.11, 5.78], [5.66, 6.46, 9.58], [7.42, 9.98, 10.07], [7.07, 2.92, 2.19], [4.98, 10.32, 5.71], [8.76, 9.43, 7.97], [0.19, 1.97, 7.86], [6.4, 5.25, 1.05], [10.41, 2.57, 0.73], [8.71, 9.26, 2.78], [1.36, 9.64, 6.68], [0.67, 8.74, 9.11], [9.69, 4.83, 5.34], [0.42, 5.15, 0.13], [3.08, 4.4, 0.95], [10.48, 7.54, 3.93], [10.27, 10.22, 10.71], [4.6, 2.92, 2.31], [1.79, 9.23, 0.67], [6.03, 4.33, 7.23], [2.72, 0.85, 5.82], [5.62, 9.03, 3.57], [3.64, 7.99, 1.95], [1.73, 6.24, 2.37], [3.89, 1.97, 10.82], [8.21, 6.67, 3.54], [8.06, 6.37, 10.18], [2.02, 2.19, 1.93], [10.08, 4.41, 2.42], [7.1, 0.75, 4.03], [1.62, 6.88, 6.83], [9.97, 7.24, 1.46], [10.0, 1.47, 3.11], [7.58, 2.51, 5.9], [9.42, 3.75, 9.54]], "Si": [[3.24, 6.16, 1.71], [3.33, 2.79, 1.23], [10.81, 3.6, 10.35], [6.62, 6.56, 0.07], [2.32, 5.45, 6.96], [6.17, 3.36, 5.85], [0.95, 9.88, 10.32], [4.4, 10.1, 4.18], [7.29, 10.05, 8.42], [4.6, 9.48, 8.78], [6.24, 9.64, 0.43], [2.0, 10.29, 5.35], [1.46, 2.94, 8.02], [10.28, 0.85, 4.65], [8.8, 9.09, 6.25], [9.23, 7.72, 2.85], [3.94, 1.19, 6.92]]}}, "density": {"method": "The volume that VASP's r²SCAN+rVV10 gave after the learned potential's quench.", "known_error": "It was 4% from the measured density (root mean square) in 45 oxide glasses and dense films.", "g_per_cm3": 2.9}, "thermal_conductivity": {"method": "Calculated by the harmonic theory of Allen and Feldman, in r²SCAN+rVV10 without spin, by our plane-wave PAW DFT code. That relaxed the cell's atoms again at its volume, to 0.003 eV/Å, and found its force constants by perturbation theory, at 500 eV and Γ. They were interpolated to 4×4×4 wavevectors, with the long-ranged forces of the Born charges. A mode's diffusivity sums its couplings to the others by the heat flux, and we gave that sum's delta function a Gaussian's standard deviation of 1.4 meV, which is four spacings of the lower half of the modes. The modes have Bose–Einstein statistics, and the structure is frozen at every temperature. Anharmonicity, the long free paths of sound waves, any electrons' heat and a film's interfaces are left out.", "known_error": "It usually reads low, and it failed its check on films. For about 55 bulk oxide glasses at room temperature, it gave a median 0.8 of the measured value, and 0.65 to 1.1 for eight in ten. About a quarter of those were measured as diffusivities, which we multiplied by our own heat capacities. For 19 oxide and nitride films the median was 0.8 too, but that range was 0.5 to 1.6, and it predicted the changes between one laboratory's films no better than assuming none. In–Zn and In–Ga–Zn oxides read 0.45 to 0.75, and no oxide of Hf or Zr could be checked. Other temperatures are nearly unchecked, and the cold values can be much lower still, as Si₃N₄'s was at 100 K.", "at_300_k_w_per_m_k": 1.03, "along_x_y_and_z_at_300_k_w_per_m_k": [0.936, 1.05, 1.1], "by_temperature_w_per_m_k": {"100 K": 0.447, "150 K": 0.666, "200 K": 0.827, "250 K": 0.944, "300 K": 1.03, "400 K": 1.14, "500 K": 1.21, "600 K": 1.25}}, "dielectric_response": {"method": "Perturbation theory in r²SCAN+rVV10 by our DFT code, on a shifted 2×2×2 mesh, with the ions' part from the harmonic modes at Γ. One soft mode can dominate that part in a cell.", "known_error": "These weren't themselves checked against measurements. In 356 oxide cells both constants were a median 2% above those of a method in VASP, whose static constant erred by about 25% against measured oxides. That one was 1.6 to 1.8 times too high for five of nine films with much La or Zr, and only 0.4 to 0.6 of the four highest measured constants, those of Nb₂O₅, SrTa₂O₆, LaLuO₃ and a bismuth borate.", "electronic_dielectric_constant": 3.04, "static_dielectric_constant": 9.3, "mean_born_charges_e": {"Al": 2.69, "Ca": 2.42, "N": -2.21, "O": -1.9, "Si": 3.05}}, "run_times": ["r²SCAN+rVV10 relaxation, perturbation theory with a field and Allen–Feldman sums in our DFT code (103 atoms): 474 s on 16 vCPUs (AMD EPYC)."]}